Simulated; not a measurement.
{"defect": "interstitial O", "place": "3.2 Å inside the electrode from interface 1", "stack": "amorphous HfO₂ between TiN(001) electrodes", "series": ["Interstitial O, in a stack of amorphous HfO₂ between TiN(001) electrodes, by its depth", "Interstitial O inside the electrode, for amorphous HfO₂ between electrodes, by the electrode"], "model": "The clean cell has 289 atoms and an area of 116 Å², with sides of 10.8 and 10.8 Å. It repeats the electrode and the oxide with no vacuum, so it's a shorted capacitor with two interfaces, whose outer planes of metal are 18.8 Å apart. The electrode is 5 atomic planes of rock-salt TiN(001). It has r²SCAN's lattice. The oxide has its exact formula, with no further oxygen for the electrode. So thin a glass lies partly in layers along the electrodes. The learned potential PET-MAD melted the oxide and cooled it over 19 ps to its bulk's density, with springs that kept the electrode whole and the layers from mixing. r²SCAN took the lowest of 3 such stacks, tried 14 local disturbances on it (none of the last round lowered it by over 0.06 eV), and relaxed its atoms and period. It is one model, and a real interface has many structures. A barrier comes from a straight line through the oxide's inner potentials, extended towards the metal, though in a glass they can bend. ", "method": "Plane-wave PAW DFT, with waves that fade out about a cutoff of 510 eV and end at 561, a shifted 2×2×1 k-mesh and 0.2 eV of Gaussian smearing, extrapolated to none. The meta-GGA r²SCAN relaxed all the atoms. The screened hybrid HSE06, the meta-GGA LAK and the GGA PBEsol are single points on its structures. Each functional's last run had a search for lower electronic states, and a free spin unless a note says otherwise. A hybrid gives the oxide the widest gap of these, and is the least suited to the metal. The learned potential PET-MAD tried it in 14 voids of this region, and relaxed 30 more starts around the best. r²SCAN relaxed 5 of the resulting forms. Before r²SCAN's lowest form was chosen, another learned potential relaxed 64 distortions of the best so far, and r²SCAN relaxed 3 of the new forms that it gave. The lattice is the clean stack's. Every formation energy includes r²SCAN's step to a 4×4×1 mesh, which is +0.01 eV. The oxide's band edges are its bulk's in the same functional, lined up by the potential at its inner atoms. A glass's lie in the tails of its bands. The cell is neutral, so any charge on the defect comes from the electrodes, whose Fermi level sets it. Every value is for this cell's 8.6 × 10¹³ defects per cm², with no correction to a lone defect. Inside the oxide that density favours smaller charges, lowers a positive defect's levels and raises a negative one's. No value has vibrations or temperature.", "known_errors": "Against 10 measured barriers for electrons, in stacks with stoichiometric interfaces, HSE06 was 1.34 eV off on average (42% of their size), mostly too low. That failed our check, as it did no better between like cases than predicting no change. Against 8 measured barriers for electrons, in stacks with oxidised interfaces, HSE06 was 0.80 eV off on average (25% of their size), mostly too low. That failed our check, as it did no better between like cases than predicting no change. A defect's shift of the barrier had the measured sign in 9 of 9 cases in HSE06, as a median over sites, though 7 of those medians were under 0.1 eV. No formation energy or size of a shift was checked. Where this model's barriers differ from a real gate's, a defect inside the oxide can take another charge there, and its energy differs by about its charge times that. In r²SCAN, doubling the cell's area (at one k-point) lowered the formation energies of charged defects inside the oxide by 0.07 to 0.21 eV in HfO₂ (four cases, averaging 3.5% of their mean size) and by 0.4 to 0.5 eV in SiO₂ (three, 23%). It moved two in amorphous Al₂O₃ by −0.1 and +0.7 eV, the second of which had rebuilt the small cell's glass, and two at an interface by up to 0.06 eV. A harder search, from other random starts, agreed within 0.02 eV in 22 of 23 sampled cases, and lowered one O vacancy in a glass by 1.4 eV (23%). Both used only PET-MAD. Further starts from another learned potential lowered 5 of 50 cases by over 0.1 eV, by a median of 0.4 eV (19%) and up to 4.8, and the method says whether this case had those. No search annealed, so a lower form can still be missed, above all in a glass.", "conventions": "A formation energy exchanges atoms with O₂ molecules. Edges and peaks count from the Fermi level, and the near atoms' places from the defect, with z rising through the oxide from interface 1 to 2. The barrier runs from the Fermi level to the oxide's conduction edge. The bands' shift fades towards a far electrode because the two are shorted. The barrier's shift follows that of the bands back to the nearer interface, and a positive one raises the electrode's effective work function.", "formation_energy_eV": {"HSE06": 1.66, "LAK": 1.9, "r²SCAN": 1.59, "PBEsol": 1.55}, "electron_barrier_of_the_clean_interface_eV": {"HSE06": 1.32, "LAK": 1.04, "r²SCAN": 1.04, "PBEsol": 0.93}, "shift_of_that_barrier_eV": {"HSE06": -0.01, "LAK": -0.01, "r²SCAN": -0.01, "PBEsol": -0.01}, "agreement_of_the_functionals": {"formation_energy": "the same sign in all, with a spread of 0.35 eV, or 21% of its mean size", "shift_of_the_barrier": "within 0.02 eV of zero in all, with a spread of 0.00 eV"}, "relaxed_structure": {"r²SCAN": {"bonds_angstrom": {"O290": {"Ti86": 1.89, "Ti102": 1.89, "Ti64": 1.9, "Ti74": 1.9}}, "largest_move_of_a_host_atom_angstrom": {"within 5 Å": 0.36, "beyond": 0.06}, "near_atoms_angstrom": {"O290": [0.0, 0.0, 0.0], "Ti86": [-1.27, 0.85, 1.12], "Ti102": [1.23, -0.82, 1.19], "Ti64": [-0.87, -1.27, -1.11], "Ti74": [0.84, 1.28, -1.12], "N70": [1.43, -0.97, -1.26], "N54": [-1.49, 1.0, -1.2], "N92": [0.92, 1.42, 1.38], "N82": [-0.99, -1.39, 1.38], "N62": [2.85, 1.66, -1.03], "N59": [-0.44, -3.29, -0.98], "N99": [1.62, -2.85, 1.12], "N91": [3.27, -0.4, 1.09], "N30": [-0.85, -1.24, -3.14], "N60": [-2.91, -1.64, -1.0], "N63": [0.39, 3.32, -1.02], "N40": [0.81, 1.25, -3.16]}}}, "other_minima_without_the_electronic_search": {"r²SCAN": [{"eV_higher": 0.24, "bonded_to": "four Ti"}, {"eV_higher": 0.28, "bonded_to": "four Ti"}, {"eV_higher": 0.35, "bonded_to": "four Ti"}]}, "electrons": {"HSE06": {"oxide_edges_nearest_the_defect_in_the_clean_stack_eV": {"valence": -4.24, "conduction": 1.32}, "bader_charges": {"O290": -1.2, "Ti86": 1.94, "Ti102": 1.94, "Ti64": 1.92, "Ti74": 1.92}, "their_changes_from_the_clean_stack": {"Ti86": 0.07, "Ti102": 0.06, "Ti64": 0.06, "Ti74": 0.05}, "spin_on_the_near_atoms_muB": 0.0, "shift_of_the_oxide's_bands_eV_by_distance_from_that_interface": {"4 Å": -0.01, "7 Å": -0.01, "9 Å": -0.01, "12 Å": 0.0, "14 Å": 0.0}}, "LAK": {"oxide_edges_nearest_the_defect_in_the_clean_stack_eV": {"valence": -3.55, "conduction": 1.04}, "bader_charges": {"O290": -1.17, "Ti86": 1.95, "Ti102": 1.95, "Ti64": 1.93, "Ti74": 1.93}, "their_changes_from_the_clean_stack": {"Ti86": 0.05, "Ti102": 0.05, "Ti64": 0.04, "Ti74": 0.03}, "spin_on_the_near_atoms_muB": 0.0, "shift_of_the_oxide's_bands_eV_by_distance_from_that_interface": {"4 Å": -0.01, "7 Å": -0.01, "9 Å": -0.01, "12 Å": 0.0, "14 Å": 0.0}}, "r²SCAN": {"oxide_edges_nearest_the_defect_in_the_clean_stack_eV": {"valence": -3.4, "conduction": 1.04}, "bader_charges": {"O290": -1.15, "Ti86": 1.89, "Ti102": 1.89, "Ti64": 1.87, "Ti74": 1.87}, "their_changes_from_the_clean_stack": {"Ti86": 0.06, "Ti102": 0.05, "Ti64": 0.04, "Ti74": 0.04}, "spin_on_the_near_atoms_muB": 0.0, "shift_of_the_oxide's_bands_eV_by_distance_from_that_interface": {"4 Å": -0.01, "7 Å": -0.01, "9 Å": -0.01, "12 Å": 0.0, "14 Å": 0.0}}, "PBEsol": {"oxide_edges_nearest_the_defect_in_the_clean_stack_eV": {"valence": -2.97, "conduction": 0.93}, "bader_charges": {"O290": -1.11, "Ti86": 1.79, "Ti102": 1.79, "Ti64": 1.78, "Ti74": 1.77}, "their_changes_from_the_clean_stack": {"Ti86": 0.06, "Ti102": 0.06, "Ti64": 0.05, "Ti74": 0.04}, "spin_on_the_near_atoms_muB": 0.0, "shift_of_the_oxide's_bands_eV_by_distance_from_that_interface": {"4 Å": -0.01, "7 Å": -0.01, "9 Å": -0.01, "12 Å": 0.0, "14 Å": 0.0}}}, "run_times": ["survey of an interstitial's places with the learned potential PET-MAD (290 atoms): 71 s on 16 vCPUs (Intel Xeon).", "search of the defect's forms with the learned potential PET-MAD (290 atoms): 318 s on 16 vCPUs (AMD EPYC).", "relaxation with r²SCAN, 9 runs (289 to 290 atoms): 139 to 550 s each on 16 vCPUs (AMD EPYC).", "single point with r²SCAN, 4 runs (289 to 290 atoms): 280 to 1,044 s each on 32 vCPUs (AMD EPYC).", "relaxations with a learned potential, and not DFT (290 atoms): 10 s on one shared H100.", "single point with HSE06, 2 runs (289 to 290 atoms): 304 to 658 s each on one H200.", "single point with LAK, 2 runs (289 to 290 atoms): 721 to 862 s each on 32 vCPUs (AMD EPYC).", "single point with PBEsol, 2 runs (289 to 290 atoms): 436 to 571 s each on 32 vCPUs (AMD EPYC)."]}